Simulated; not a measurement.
{"formula": "BaZnTe2O7", "space_group": "Ama2", "property": "Raman spectrum", "method": {"name": "harmonic modes at Γ, from force constants, Born charges and Raman tensors by perturbation theory in r²SCAN, with Placzek's formula for a powder's areas at 532 nm and 300 K, off resonance", "program": "The DFT code, with our own scripts for the modes, their symmetries and their areas", "known_error": "In our tests on 40 insulators, half of 110 measured Raman lines were met within 1.4%, and nine in ten within 7%; the line of largest area was the one that is measured strongest in 8 of 10 crystals (whose spectra we took from memory), and no efficiency was set against a measured one."}, "notes": ["Strongest means of largest area. Widths aren't calculated, and a narrow line may stand taller.", "Only a few kinds of bond are examined in naming a mode's motion, so it may also stretch others.", "Stability away from Γ wasn't calculated.", "The values leave out spin–orbit coupling.", "The remaining notes are on the crystal's structure and ground state.", "The gap of an oxide of Zn, Cd, In or tetravalent Sn in r²SCAN is often half the real one."], "caution": "Some of these results are doubtful; see the notes after them.", "structure": {"cell": {"a": 5.56, "b": 15.405, "c": 7.323}, "sites": [["Ba", "4b", 0.25, 0.2105, 0], ["Zn", "4b", 0.25, 0.1152, 0.4838], ["Te", "4b", 0.25, 0.4223, 0.7385], ["Te", "4b", 0.25, 0.4266, 0.2547], ["O", "4a", 0, 0, 0.1287], ["O", "4b", 0.25, 0.3654, 0.4985], ["O", "4b", 0.25, 0.4841, 0.9669], ["O", "8c", 0.006, 0.1443, 0.6894], ["O", "8c", 0.0061, 0.3442, 0.8092]], "relaxed_in": "r²SCAN", "starting_structure": "a measured one from the Crystallography Open Database"}, "values": {"lines_allowed_by_symmetry": 63, "strongest_line_cm-1": 787, "strongest_line_percent_of_area": 21, "strongest_line_efficiency_1e-9_per_cm_per_sr": 240, "total_efficiency_1e-9_per_cm_per_sr": 1100, "lines": [{"frequency_cm-1": 60, "symmetry": "B2", "area_percent_of_strongest": "<1", "kinetic_energy_and_motion": "Te 66%"}, {"frequency_cm-1": 68, "symmetry": "B1", "area_percent_of_strongest": 2, "kinetic_energy_and_motion": "O 66%, Ba 25%"}, {"frequency_cm-1": 83, "symmetry": "A2", "area_percent_of_strongest": 5, "kinetic_energy_and_motion": "Ba 69%, Te 20%"}, {"frequency_cm-1": 87, "symmetry": "A1", "area_percent_of_strongest": 8, "kinetic_energy_and_motion": "Ba 91%"}, {"frequency_cm-1": 97, "symmetry": "B2", "area_percent_of_strongest": "<1", "kinetic_energy_and_motion": "Ba 63%, Te 31%"}, {"frequency_cm-1": 98, "symmetry": "A2", "area_percent_of_strongest": "<1", "kinetic_energy_and_motion": "Te 41%, Ba 26%, Zn 22%"}, {"frequency_cm-1": 99, "symmetry": "A1", "area_percent_of_strongest": "<1", "kinetic_energy_and_motion": "Ba 71%, Te 25%"}, {"frequency_cm-1": 103, "symmetry": "B1", "area_percent_of_strongest": 1, "kinetic_energy_and_motion": "Ba 38%, O 27%, Te 26%"}, {"frequency_cm-1": 107, "symmetry": "B1", "area_percent_of_strongest": 3, "kinetic_energy_and_motion": "O 53%, Te 33%"}, {"frequency_cm-1": 116, "symmetry": "A2", "area_percent_of_strongest": 5, "kinetic_energy_and_motion": "O 86%"}, {"frequency_cm-1": 116, "symmetry": "B2", "area_percent_of_strongest": 2, "kinetic_energy_and_motion": "Ba 75%"}, {"frequency_cm-1": 118, "symmetry": "A1", "area_percent_of_strongest": 6, "kinetic_energy_and_motion": "Te 79%, O 18%"}, {"frequency_cm-1": 125, "symmetry": "B2", "area_percent_of_strongest": 1, "kinetic_energy_and_motion": "Te 62%, Ba 15%"}, {"frequency_cm-1": 128, "symmetry": "B1", "area_percent_of_strongest": "<1", "kinetic_energy_and_motion": "O 58%, Te 31%"}, {"frequency_cm-1": 147, "symmetry": "A1", "area_percent_of_strongest": 6, "kinetic_energy_and_motion": "Zn 75%"}, {"frequency_cm-1": 147, "symmetry": "A2", "area_percent_of_strongest": 10, "kinetic_energy_and_motion": "Te 40%, O 33%, Zn 25%"}, {"frequency_cm-1": 160, "symmetry": "A1", "area_percent_of_strongest": 2, "kinetic_energy_and_motion": "Te 54%, O 25%, Zn 16%"}, {"frequency_cm-1": 164, "symmetry": "B2", "area_percent_of_strongest": 1, "kinetic_energy_and_motion": "Zn 71%, Te 20%"}, {"frequency_cm-1": 176, "symmetry": "B2", "area_percent_of_strongest": 3, "kinetic_energy_and_motion": "Zn 64%, O 17%"}, {"frequency_cm-1": 182, "symmetry": "A1", "area_percent_of_strongest": 5, "kinetic_energy_and_motion": "Zn 59%, Te 21%, O 18%"}, {"frequency_cm-1": 188, "symmetry": "B1", "area_percent_of_strongest": 1, "kinetic_energy_and_motion": "O 72%, Zn 27%"}, {"frequency_cm-1": 224, "symmetry": "A2", "area_percent_of_strongest": "<1", "kinetic_energy_and_motion": "O 43%, Zn 33%, Te 22%"}, {"frequency_cm-1": 225, "symmetry": "A1", "area_percent_of_strongest": 52, "kinetic_energy_and_motion": "Te 60%, O 21%, Zn 19%"}, {"frequency_cm-1": 237, "symmetry": "B1", "area_percent_of_strongest": 1, "kinetic_energy_and_motion": "O 71%, Zn 25%"}, {"frequency_cm-1": 237, "symmetry": "A2", "area_percent_of_strongest": 1, "kinetic_energy_and_motion": "O 87%"}, {"frequency_cm-1": 242, "symmetry": "B2", "area_percent_of_strongest": 3, "kinetic_energy_and_motion": "Te 71%, O 20%"}, {"frequency_cm-1": 266, "symmetry": "B1", "area_percent_of_strongest": "<1", "kinetic_energy_and_motion": "O 73%, Te 18%"}, {"frequency_cm-1": 288, "symmetry": "B2", "area_percent_of_strongest": 7, "kinetic_energy_and_motion": "O 82%, Te 16%"}, {"frequency_cm-1": 292, "symmetry": "B1", "area_percent_of_strongest": "<1", "kinetic_energy_and_motion": "O 88%"}, {"frequency_cm-1": 300, "symmetry": "A1", "area_percent_of_strongest": 1, "kinetic_energy_and_motion": "O 86%"}, {"frequency_cm-1": 302, "symmetry": "A2", "area_percent_of_strongest": "<1", "kinetic_energy_and_motion": "O 84%"}, {"frequency_cm-1": 312, "symmetry": "B2", "area_percent_of_strongest": 9, "kinetic_energy_and_motion": "O 92%"}, {"frequency_cm-1": 324, "symmetry": "A2", "area_percent_of_strongest": 1, "kinetic_energy_and_motion": "O 96%"}, {"frequency_cm-1": 333, "symmetry": "B1", "area_percent_of_strongest": 6, "kinetic_energy_and_motion": "O 99%"}, {"frequency_cm-1": 353, "symmetry": "A1", "area_percent_of_strongest": 4, "kinetic_energy_and_motion": "O 94%"}, {"frequency_cm-1": 358, "symmetry": "B2", "area_percent_of_strongest": 4, "kinetic_energy_and_motion": "O 89%"}, {"frequency_cm-1": 367, "symmetry": "A1", "area_percent_of_strongest": 4, "kinetic_energy_and_motion": "O 80%, Te 17%"}, {"frequency_cm-1": 381, "symmetry": "B2", "area_percent_of_strongest": 5, "kinetic_energy_and_motion": "O 88%"}, {"frequency_cm-1": 388, "symmetry": "A2", "area_percent_of_strongest": 1, "kinetic_energy_and_motion": "O 89%"}, {"frequency_cm-1": 389, "symmetry": "A1", "area_percent_of_strongest": 45, "kinetic_energy_and_motion": "O 92%"}, {"frequency_cm-1": 394, "symmetry": "A2", "area_percent_of_strongest": 4, "kinetic_energy_and_motion": "O 85%"}, {"frequency_cm-1": 412, "symmetry": "B2", "area_percent_of_strongest": 3, "kinetic_energy_and_motion": "O 85%"}, {"frequency_cm-1": 419, "symmetry": "B1", "area_percent_of_strongest": 1, "kinetic_energy_and_motion": "O 95%"}, {"frequency_cm-1": 441, "symmetry": "B2", "area_percent_of_strongest": 1, "kinetic_energy_and_motion": "O 97%"}, {"frequency_cm-1": 446, "symmetry": "A1", "area_percent_of_strongest": 2, "kinetic_energy_and_motion": "O 74%, Te 24%"}, {"frequency_cm-1": 454, "symmetry": "A2", "area_percent_of_strongest": 1, "kinetic_energy_and_motion": "O 98%"}, {"frequency_cm-1": 484, "symmetry": "A1", "area_percent_of_strongest": 13, "kinetic_energy_and_motion": "O 98%"}, {"frequency_cm-1": 504, "symmetry": "B2", "area_percent_of_strongest": "<1", "kinetic_energy_and_motion": "O 85%"}, {"frequency_cm-1": 532, "symmetry": "A1", "area_percent_of_strongest": 37, "kinetic_energy_and_motion": "O 87%"}, {"frequency_cm-1": 538, "symmetry": "B1", "area_percent_of_strongest": 1, "kinetic_energy_and_motion": "O 100%; stretches Te–O"}, {"frequency_cm-1": 604, "symmetry": "A1", "area_percent_of_strongest": 4, "kinetic_energy_and_motion": "O 93%; stretches Te–O"}, {"frequency_cm-1": 607, "symmetry": "B2", "area_percent_of_strongest": 2, "kinetic_energy_and_motion": "O 95%; stretches Te–O"}, {"frequency_cm-1": 614, "symmetry": "B2", "area_percent_of_strongest": 1, "kinetic_energy_and_motion": "O 98%; stretches Te–O"}, {"frequency_cm-1": 631, "symmetry": "A2", "area_percent_of_strongest": "<1", "kinetic_energy_and_motion": "O 90%; stretches Te–O"}, {"frequency_cm-1": 638, "symmetry": "A1", "area_percent_of_strongest": 13, "kinetic_energy_and_motion": "O 95%; stretches Te–O"}, {"frequency_cm-1": 641, "symmetry": "B1", "area_percent_of_strongest": 1, "kinetic_energy_and_motion": "O 90%; stretches Te–O"}, {"frequency_cm-1": 668, "symmetry": "B2", "area_percent_of_strongest": 1, "kinetic_energy_and_motion": "O 92%; stretches Te–O"}, {"frequency_cm-1": 694, "symmetry": "B1", "area_percent_of_strongest": "<1", "kinetic_energy_and_motion": "O 88%; stretches Te–O"}, {"frequency_cm-1": 699, "symmetry": "A2", "area_percent_of_strongest": 7, "kinetic_energy_and_motion": "O 88%; stretches Te–O"}, {"frequency_cm-1": 733, "symmetry": "B2", "area_percent_of_strongest": "<1", "kinetic_energy_and_motion": "O 99%; stretches Te–O"}, {"frequency_cm-1": 742, "symmetry": "A1", "area_percent_of_strongest": 52, "kinetic_energy_and_motion": "O 95%; stretches Te–O"}, {"frequency_cm-1": 782, "symmetry": "B2", "area_percent_of_strongest": 13, "kinetic_energy_and_motion": "O 93%; stretches Te–O"}, {"frequency_cm-1": 787, "symmetry": "A1", "area_percent_of_strongest": 100, "kinetic_energy_and_motion": "O 92%; stretches Te–O"}], "optical_modes_by_where_symmetry_allows_them": {"Raman": "13A2", "Raman and infrared": "18A1 + 13B1 + 19B2"}, "mean_electronic_permittivity": 3.98}, "ground_state": {"method": "r²SCAN", "program": "dft", "energy_above_hull_meV_per_atom": 0, "magnetic_order": "none"}, "notes_on_the_results": {"notes": ["In the vibration at 787 cm⁻¹, with the largest move of an atom taken as 0.1 Å, the first-order changes of length include −0.03 to +0.11 Å for Te–O (1.86 to 2.02 Å long, and changing most at 1.86), −0.06 to 0.00 Å for Zn–O (2.01 to 2.08 Å long, and changing most at 2.08) and −0.03 to 0.00 Å for Ba–O (2.80 to 3.02 Å long, and changing most at 2.84).", "For the three strongest lines, the sites with at least 15% of the kinetic energy are: O4 (82%) in the A1 line at 787 cm⁻¹; O5 (68%) and O2 (19%) in the A1 line at 742 cm⁻¹; Te1 (53%) and Zn (19%) in the A1 line at 225 cm⁻¹. An element's sites are numbered in the structure's order.", "With a least direct gap of only 2.47 eV in r²SCAN, the Raman strengths are rough, and in our test a gap of 1.2 eV gave ZnO the wrong strongest line. They grow fast as a gap narrows, so any error in the gap shows in them, and a laser of 2.33 eV that is near the real gap, or above it, gives other strengths, by resonance.", "Polar modes are given at their transverse frequencies, with only the Raman area that is scattered within about 15 cm⁻¹ of those. Their longitudinal and oblique waves scatter at other frequencies, up to 797 cm⁻¹, and are left out of the lines, the total and the shares."]}, "run_times": {"this_property": ["r²SCAN DFPT Γ-point phonons, permittivity and Born charges with their ground state (22 atoms, 48 k-points, further k-points of its own for the field's response): 2.1 min on 16 vCPUs (AMD EPYC).", "r²SCAN DFPT Raman tensors and χ⁽²⁾ with their ground state (22 atoms, 4×4×4 k-mesh, 80-point k-mesh for the density and further k-points of its own for the field's response): 2.4 min on 16 vCPUs (AMD EPYC).", "Together these used 72 vCPU-minutes."]}}